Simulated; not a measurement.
{"formula": "TbHI2", "space_group": "R3m", "property": "relaxed structure and formation energy", "method": {"name": "r²SCAN+rVV10", "program": "our DFT code", "known_error": "On layered crystals in our tests, it missed measured formation enthalpies by 0.08 eV per atom and volumes by 1.9% on average. Its competing phases and elements may have used any of our builds. Put on one zero, their energies agreed within 0.13 meV per atom in nine of ten, but about one magnetic run in fifty ended in another state."}, "notes": ["A learned potential took the relaxation's first steps, and DFT finished it. No distortion of lower symmetry was looked for, except any that an order of spins or orbitals brings, so the crystal may be unstable against one.", "The values with spin–orbit coupling rest on a further run, with no atom moved. All the others leave it out. In our tests on six compounds, our DFT code and VASP differed by 0.01 eV per atom on average in the coupling's effect on the formation energy.", "The hull is built from a list of measured and predicted phases of these elements, in the same method. Most of those were relaxed by a learned potential and then loosely by DFT, which in a few left the potential's cell as it was.", "The formation energy leaves out zero-point energy, which matters with so much hydrogen.", "A label such as I1 counts that element's sites, in the structure's order.", "Our list of phases has no other structure of this formula, so none was compared.", "Tb is calculated as trivalent, with its 4f electrons held in the core, so their moment and levels are left out. Its PAW file is pslibrary's, regenerated with an added f projector that was set by agreement with VASP.", "Holding 4f in the core leaves false steps in formation energy from one lanthanide to the next. The energy above the hull mostly cancels these steps. A frozen 4f shell overstates the lanthanides' contraction. In our r²SCAN tests against measured cells, insulators' volumes were typically 2% too large with Pr or Nd and 1 to 2% too small with Dy to Tm, against 0.5% too large with Y, La or Lu.", "The gap in r²SCAN+rVV10 is usually too narrow, but the 4f levels that are left out, above all Pr's and Tb's, can really lie inside a wide gap, and make the real one narrower still.", "With spin–orbit coupling a gap in r²SCAN+rVV10 is usually too narrow, so it needn't be nearer the real one than the gap without.", "Its values with spin–orbit coupling are our DFT code's without it, plus the changes that VASP finds in r²SCAN, since our DFT code can't add it with our PAW files that hold 4f electrons in the core."], "structure": {"cell": {"a": 3.987, "c": 23.151}, "sites": [["Tb", "3a", 0, 0, 0], ["H", "3a", 0, 0, 0.3333], ["I", "3a", 0, 0, 0.5754], ["I", "3a", 0, 0, 0.7579]], "relaxed_in": "r²SCAN+rVV10", "before_relaxation": {"source": "a calculated one from the Open Quantum Materials Database", "space_group": "R3m", "cell": {"a": 4.011, "c": 24.781}, "sites": [["Tb", "3a", 0, 0, 0], ["H", "3a", 0, 0, 0.3334], ["I", "3a", 0, 0, 0.5812], ["I", "3a", 0, 0, 0.7521]]}}, "values": {"formation_energy_eV_per_atom": -1.415, "energy_above_hull_meV_per_atom": 0, "band_gap_eV": 3.2, "gap_is_direct": false, "least_direct_gap_eV": 3.55, "density_g_per_cm3": 6.47, "volume_Å3_per_atom": 26.56, "magnetic_order_without_4f_moments": "none", "formation_energy_with_spin_orbit_eV_per_atom": -1.398, "band_gap_with_spin_orbit_eV": 3.03, "least_direct_gap_with_spin_orbit_eV": 3.37, "dimensions_of_bonding": 2, "is_polar": true, "nearest_neighbours_Å": {"Tb–H": 2.3, "Tb–I": 3.12}, "neighbours": {"Tb": "3 H at 2.30 Å and 6 I (3 at 3.12 and 3 at 3.13 Å) [TbH₃I₆ tricapped trigonal prism]", "H": "3 Tb at 2.30 Å", "I1": "3 Tb at 3.13 Å", "I2": "3 Tb at 3.12 Å"}, "shortest_distances_of_other_pairs_Å": {"Tb–Tb": 3.99}, "lowest_mixture_of_other_formulas": [{"formula": "TbI3", "space_group": "R-3", "share_of_atoms": 0.5, "formation_energy_eV_per_atom": -1.622, "structure_is_by_analogy": true}, {"formula": "TbH2I", "space_group": "R-3m", "share_of_atoms": 0.5, "formation_energy_eV_per_atom": -1.081, "structure_is_by_analogy": true}], "energy_above_that_mixture_meV_per_atom": -64}, "notes_on_the_results": {"notes": ["Through its 3 H and 6 I, Tb shares faces with 6 Tb.", "The strongest bonds, judged by their lengths, form layers, and the shortest contact between those is I–I at 4.18 Å.", "The formation energy is relative to hcp Tb (taken without spin, though weak 5d moments would lower that metal by about 20 meV per atom in r²SCAN with 4f frozen), H₂ molecules and solid I₂.", "No moments survive from a start with parallel spins.", "The band gap is indirect, from a point near k = (0.02, 0.02, 1.5) to a point near k = (0.12, 0.12, 0). The least direct gap lies at the zone-boundary point k = (0, 0, 1.5). Here k is in the reciprocal axes of the conventional cell.", "In VASP's r²SCAN, the gap with spin–orbit coupling is 3.06 eV, against 3.23 eV without it. Its band edges weren't searched for again with spin–orbit coupling, so its gap with that may be too wide."]}, "run_times": {"relaxation_and_ground_state": ["The learned potential PET-OMat, first guess at the structure, which DFT may not use (4 atoms): 9 s on 4 vCPUs (AMD EPYC).", "Our DFT code, r²SCAN+rVV10 single point (4 atoms, 100 k-points, spin-polarised): 11 s on 4 vCPUs (Intel Xeon).", "Our DFT code, r²SCAN+rVV10 relaxation, 2 runs (4 atoms): 14 s (432 k-points, 2 steps) and 19 s (100 k-points, 7 steps) on 4 vCPUs (Intel Xeon).", "Our DFT code, r²SCAN+rVV10 single point with band energies, 3 runs (4 atoms, 100 k-points): from 8 s (bands at 19 k-points) to 12 s (bands at 82 k-points) on 4 vCPUs (Intel Xeon), summing to 29 s."]}}